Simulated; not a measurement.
{"title": "Ligand swap with a co-reactant, on α-cristobalite SiO₂(101) with 4.9 single silanols per nm²: first WF₆ binds at O–H and loses F as HF; and in this step BEt₃ swaps Et for the grafted group's F", "sort": "ligand swap with a co-reactant", "process": "Steps of this sort occur in a co-reactant's half-cycle of atomic layer deposition. These molecules and this surface are one of many combinations that were calculated for comparison, and need not be a working process.", "equation": "O–WF₅* + BEt₃ → O–WEtF₄* + BEt₂F", "notation": "A star marks what is bound to the surface. The atoms before a grafted atom count the surface's hydrogens that its ligands have taken, and it may be bonded to more. Et is ethyl.", "surface": "α-cristobalite SiO₂(101) with 4.9 single silanols per nm², carrying the product of O–H* + WF₆ → O–WF₅* + HF. Its W atom is bonded to one O of the face's own", "molecules": ["WF₆, tungsten hexafluoride", "BEt₃, triethylborane"], "series": [{"series": "on α-cristobalite SiO₂(101) with 4.9 single silanols per nm²: first MF₆ binds at O–H and loses F as HF; and in this step BEt₃ swaps Et for the grafted group's F", "what_changes": "the central atom M", "here": "W"}, {"series": "on α-cristobalite SiO₂(101) with 4.9 single silanols per nm²: first WF₆ binds at O–H and loses F as HF; and in this step a molecule swaps Et for the grafted group's F", "what_changes": "the molecule", "here": "BEt₃"}], "method": {"slab": "The slab was cut from the bulk crystal, with two sheets of tetrahedra. Its lowest layers are held at the bulk's places, and their cut bonds are capped with H. Its top was annealed with the learned potential PET-MAD-S 1.6, and r²SCAN+rVV10 then chose among several forms. The cell has r²SCAN+rVV10's own lattice constants. For this record DFT relaxed all but the 40 held atoms of the slab's 117 (WSi₃₂H₁₅O₆₄F₅), in a periodic cell of 12.86 by 12.86 Å at 99° (1.63 nm²) that is 27.5 Å high.", "dft": "Plane-wave PAW DFT in our DFT code, with a cutoff of 570 eV (around which the plane waves fade out), the Γ point alone, Gaussian smearing of 0.01 eV and a dipole correction. Each gas is one molecule in a box, at the same cutoff. Structures were converged on r²SCAN+rVV10's own forces, to 0.03 eV/Å unless a doubt says otherwise, by our optimiser, in which a learned potential only chooses the next point. Each energy is then a single point with a search for lower electronic states, magnetic ones included. The values in HSE06-D3(BJ), rev-vdW-DF2, RPBE and ωB97M-V are such single points on r²SCAN+rVV10's structures, and not those methods' own minima or saddles. RPBE has no dispersion term, so can put a state that dispersion binds, as it does a large adsorbed molecule, far too high.", "search": "Paths were searched with the potential PET-MAD (PET-MAD-S 1.6, learned from r²SCAN without spin), with D3(BJ) added. From 4 choices of reacting atoms it relaxed 224 poses with the bonds half made, tried to climb from 32 of them to saddles, and drove the bonds from 20 other starts, and found 45 paths, repeats included. A second learned potential made 185 further searches for saddles and relaxed 200 poses of the adsorbed gas. 5 of the lowest paths were then tried in DFT. The record gives one that runs downhill from the gas if there is one, and otherwise the lowest, preferring those without side reactions. Each saddle has a negative curvature in DFT, and was followed down on both sides. A lower path, or another reaction altogether, may exist. Any barrier between the gas and the path's start wasn't searched for in DFT.", "zero_point_terms": "They are harmonic, from the vibrations of 14 atoms at and around the reacting bonds, with all the others held. Each is for r²SCAN+rVV10's own states, and needn't suit a method whose value is between others. None is given for a value whose free molecule isn't wholly among those atoms.", "warnings": "The optimiser's points go through the program's interface for dynamics, which can warn of a trajectory's energy whenever the search jumps to an unrelated structure. A real change of electronic state at a given structure shows against its single point, and is then listed as a doubt."}, "known_errors": ["This sort of step hasn't been checked against measurements. Where 17 of our saddles' energies from the gas were set against experiments, mostly for small molecules on silicon and metals, r²SCAN+rVV10 was off by 0.38 eV on average (70% of their mean size), and too low in 16. On the same structures the error was 0.30 eV (55%) in rev-vdW-DF2, 0.28 eV (51%) in RPBE.", "In 97 random steps of this kind, searched with one potential, a second search with twice the tries found a path more than 0.1 eV lower, or one with no barrier, in 16, where barriers averaged 0.9 eV. Three slower ones hadn't ended, and neither search can find a mechanism that wasn't among its routes.", "On our structures, mostly of non-metals, VASP's single points repeated 133 of r²SCAN+rVV10's barriers to 0.008 eV on average (1% of their mean size), and 159 reaction energies to 0.012 eV (1%). A finer k-mesh moved such values by under 0.01 eV on average (under 1%), and by 0.17 eV at most.", "Energies are electronic ones, extrapolated to no smearing, with no zero-point, thermal or entropy terms and no spin–orbit coupling. They hold for this slab and coverage, and the slab's size wasn't varied for this case."], "reacting_bonds": {"site_and_mechanism": "through a ring of four atoms", "bonds_to_form": ["W112–C120", "B118–F116"], "bonds_to_break": ["C120–B118"], "bonds_free_to_break_or_stay": ["W112–F116"]}, "outcome": "One saddle was found on the path.", "values": [{"quantity": "barrier", "definition": "The energy of the saddle less that of the adsorbed complex. The path itself starts 0.09 eV above the latter, and no barrier between those two was calculated.", "eV": {"r²SCAN+rVV10": 1.25, "HSE06-D3(BJ)": 1.44, "rev-vdW-DF2": 1.31, "RPBE": 1.84, "ωB97M-V": 1.34}, "agreement": "The slab's 4 methods with dispersion span 0.19 eV, or 15% of r²SCAN+rVV10's value.", "zero_point_term_to_add_eV": {"r²SCAN+rVV10": 0.01}}, {"quantity": "saddle's energy from the gas", "definition": "The energy of the saddle less that of the reactants apart. It's negative where the saddle lies below the gas's level.", "eV": {"r²SCAN+rVV10": 0.66, "HSE06-D3(BJ)": 0.85, "rev-vdW-DF2": 0.83, "RPBE": 2.3, "ωB97M-V": 0.72}, "agreement": "The slab's 4 methods with dispersion agree on the sign, and span 0.19 eV, or 29% of r²SCAN+rVV10's value. RPBE, without dispersion, has the same sign as r²SCAN+rVV10."}, {"quantity": "reverse barrier", "definition": "The energy of the saddle less that of the path's end.", "eV": {"r²SCAN+rVV10": 1.01, "HSE06-D3(BJ)": 1.22, "rev-vdW-DF2": 0.98, "RPBE": 1.26, "ωB97M-V": 1.19}, "agreement": "The slab's 4 methods with dispersion span 0.24 eV, or 24% of r²SCAN+rVV10's value.", "zero_point_term_to_add_eV": {"r²SCAN+rVV10": -0.01}}, {"quantity": "largest rise", "definition": "Each method's own largest rise from one state to a later one, between the reactants and the products, among the states that it calculated. In r²SCAN+rVV10 it's from the adsorbed complex to the saddle.", "eV": {"r²SCAN+rVV10": 1.25, "HSE06-D3(BJ)": 1.44, "rev-vdW-DF2": 1.31, "RPBE": 2.3, "ωB97M-V": 1.34}, "agreement": "The slab's 4 methods with dispersion span 0.19 eV, or 15% of r²SCAN+rVV10's value.", "zero_point_term_to_add_eV": {"r²SCAN+rVV10": 0.01}}, {"quantity": "adsorption energy", "definition": "The energy of the adsorbed complex less that of the reactants apart. It's negative where the gas binds, before it reacts. Only places near the reacting sites were searched.", "eV": {"r²SCAN+rVV10": -0.59, "HSE06-D3(BJ)": -0.59, "rev-vdW-DF2": -0.49, "RPBE": 0.46, "ωB97M-V": -0.61}, "agreement": "The slab's 4 methods with dispersion agree on the sign, and span 0.12 eV, or 20% of r²SCAN+rVV10's value. RPBE, without dispersion, has the opposite sign to r²SCAN+rVV10."}, {"quantity": "reaction energy", "definition": "The energy of the products apart less that of the reactants apart. It's negative where the step releases energy. The surface after was relaxed from this path's end, and may not be in its lowest form.", "eV": {"r²SCAN+rVV10": 0.03, "HSE06-D3(BJ)": 0.01, "rev-vdW-DF2": 0.16, "RPBE": 0.52, "ωB97M-V": -0.05}, "agreement": "The slab's 4 methods with dispersion disagree on the sign, and span 0.21 eV."}, {"quantity": "reaction energy to the lowest product found", "definition": "The same equation's energy, to the lowest product of a separate search over sites and conformers, which a learned potential proposed and DFT relaxed. No path to that product was calculated. This case's series take this value. Its route or site, before it relaxed: through a ring of four atoms. In it W112 is bonded to O105, F116, F113, F117, F115 and C120; C120 is bonded to H125, H124, C119 and W112.", "eV": {"r²SCAN+rVV10": -0.03, "HSE06-D3(BJ)": -0.1, "rev-vdW-DF2": 0.01, "RPBE": 0.3, "ωB97M-V": -0.13}, "agreement": "The slab's 4 methods with dispersion lie on both sides of zero, and span 0.14 eV."}, {"quantity": "reaction energy before anything leaves", "definition": "The energy of the path's end less that of the reactants apart.", "eV": {"r²SCAN+rVV10": -0.35, "HSE06-D3(BJ)": -0.37, "rev-vdW-DF2": -0.15, "RPBE": 1.04, "ωB97M-V": -0.46}, "agreement": "The slab's 4 methods with dispersion agree on the sign, and span 0.31 eV, or 89% of r²SCAN+rVV10's value. RPBE, without dispersion, has the opposite sign to r²SCAN+rVV10."}, {"quantity": "desorption energy of what leaves", "definition": "The energy of the products apart less that of the path's end. It includes the surface's relaxation afterwards, and no barrier to it was searched for.", "eV": {"r²SCAN+rVV10": 0.38, "HSE06-D3(BJ)": 0.38, "rev-vdW-DF2": 0.32, "RPBE": -0.52, "ωB97M-V": 0.41}, "agreement": "The slab's 4 methods with dispersion agree on the sign, and span 0.09 eV, or 24% of r²SCAN+rVV10's value. RPBE, without dispersion, has the opposite sign to r²SCAN+rVV10."}], "rate_constants": {"about": "log₁₀ of rates in s⁻¹ over one saddle at one site, by harmonic transition-state theory. Each takes its method's energies, and r²SCAN+rVV10's quantum vibrations of the atoms that the zero-point terms cover, with those under 50 cm⁻¹ raised to that. The spread is that of the methods with dispersion. It isn't the whole error, since tunnelling, other paths, anharmonic motion and the other atoms' entropy are left out. None is given where a barrier is too low for the theory, or from a molecule that the method binds by under 3kT. They haven't been checked against measurements, and aren't rates of growth or etching.", "tables": [{"of": "From the adsorbed complex over the saddle. The molecule can desorb instead, so this doesn't rank gases by how readily they react.", "rates": [{"celsius": 100, "log10_per_second": {"r²SCAN+rVV10": -5.8, "HSE06-D3(BJ)": -8.4, "rev-vdW-DF2": -6.7, "RPBE": null, "ωB97M-V": -7.0}, "spread_in_decades": 2.6}, {"celsius": 200, "log10_per_second": {"r²SCAN+rVV10": -2.3, "HSE06-D3(BJ)": -4.3, "rev-vdW-DF2": -2.9, "RPBE": null, "ωB97M-V": -3.2}, "spread_in_decades": 2.0}, {"celsius": 300, "log10_per_second": {"r²SCAN+rVV10": 0.0, "HSE06-D3(BJ)": -1.6, "rev-vdW-DF2": -0.5, "RPBE": null, "ωB97M-V": -0.7}, "spread_in_decades": 1.6}, {"celsius": 400, "log10_per_second": {"r²SCAN+rVV10": 1.6, "HSE06-D3(BJ)": 0.2, "rev-vdW-DF2": 1.2, "RPBE": null, "ωB97M-V": 1.0}, "spread_in_decades": 1.4}]}, {"of": "Backwards from the path's end over the saddle. The molecule can desorb instead, so this doesn't rank gases by how readily they react.", "rates": [{"celsius": 100, "log10_per_second": {"r²SCAN+rVV10": -1.5, "HSE06-D3(BJ)": -4.4, "rev-vdW-DF2": -1.1, "RPBE": null, "ωB97M-V": -3.9}, "spread_in_decades": 3.3}, {"celsius": 200, "log10_per_second": {"r²SCAN+rVV10": 1.3, "HSE06-D3(BJ)": -1.0, "rev-vdW-DF2": 1.6, "RPBE": null, "ωB97M-V": -0.6}, "spread_in_decades": 2.6}, {"celsius": 300, "log10_per_second": {"r²SCAN+rVV10": 3.1, "HSE06-D3(BJ)": 1.3, "rev-vdW-DF2": 3.4, "RPBE": null, "ωB97M-V": 1.6}, "spread_in_decades": 2.1}, {"celsius": 400, "log10_per_second": {"r²SCAN+rVV10": 4.4, "HSE06-D3(BJ)": 2.8, "rev-vdW-DF2": 4.7, "RPBE": null, "ωB97M-V": 3.1}, "spread_in_decades": 1.9}]}]}, "notes": ["HSE06-D3(BJ)'s values are less sure, since the program warned of the path's end and the surface after the step (dispersion reference change)."], "states": {"about": "All of these are r²SCAN+rVV10's, unless a key names another method. An atom's number is its place in the cell, and a bonded neighbour is any atom within about 1.3 times the sum of the covalent radii, which at a saddle can be a mere contact. Energies count from the surface before the step, with any arriving gas far away. An imaginary wavenumber is from DFT's curvature along a direction that the optimiser's model gave, so its size is a lower limit. Stiff vibrations are the harmonic ones above 1300 cm⁻¹, of the atoms around the reacting bonds alone. A slab's gap and edges are those of the whole thin slab at its k-points, surface states and underside included, so they aren't the material's own. Where a molecule has no bound empty level, its LUMO is a state of its box. The dipole is the whole cell's, and is positive where its positive end is on top.", "in_order": [{"state": "the surface before the step", "is": "a minimum", "lengths_Å": {"W112–F116": 1.84}, "bonded_neighbours_Å": {"W112": "O105 1.83, F116 1.84, F114 1.84, F113 1.85, F117 1.86, F115 1.87", "F116": "W112 1.84"}, "bader_charges_e": {"W112": 3.46, "F116": -0.59}, "gap_eV": {"r²SCAN+rVV10": 3.39, "HSE06-D3(BJ)": 4.57}, "band_edges_from_the_vacuum_eV": {"r²SCAN+rVV10": {"highest_filled": -8.51, "lowest_empty": -5.12}, "HSE06-D3(BJ)": {"highest_filled": -9.4, "lowest_empty": -4.84}}, "dipole_e_Å": -0.3}, {"state": "the arriving gas", "is": "a molecule of BC₆H₁₅", "lengths_Å": {"C120–B118": 1.57}, "stiff_vibrations_per_cm": [1477, 3018, 3056], "bonded_neighbours_Å": {"B118": "C127 1.57, C120 1.57, C134 1.57", "C120": "H124 1.09, H125 1.09, C119 1.55, B118 1.57"}, "bader_charges_e": {"B118": 2.05, "C120": -0.62}, "homo_lumo_gap_eV": {"r²SCAN+rVV10": 5.97, "HSE06-D3(BJ)": 6.82}}, {"state": "the adsorbed complex", "is": "a minimum off the path, the lowest that was found with the gas whole, which may lie at another site", "energy_eV": -0.59, "lengths_Å": {"C120–B118": 1.58, "B118–O106": 2.45, "C127–H111": 2.26}, "stiff_vibrations_per_cm": [1321, 1426, 2956, 3032], "bonded_neighbours_Å": {"O106": "H109 0.97, Si82 1.63", "H111": "O108 0.97", "B118": "C134 1.58, C120 1.58, C127 1.59", "C120": "H125 1.10, H124 1.10, C119 1.53, B118 1.58", "C127": "H131 1.10, H132 1.10, C126 1.54, B118 1.59"}, "bader_charges_e": {"O106": -1.45, "H111": 0.62, "B118": 2.05, "C120": -0.63, "C127": -0.6, "sum over the atoms from the gas": 0.01}, "gap_eV": {"r²SCAN+rVV10": 1.83, "HSE06-D3(BJ)": 2.79}, "dipole_e_Å": -0.2}, {"state": "the path's start", "is": "a minimum", "energy_eV": -0.51, "lengths_Å": {"W112–C120": 4.29, "B118–F116": 2.77, "C120–B118": 1.58, "W112–F116": 1.85}}, {"state": "the saddle", "is": "a saddle", "energy_eV": 0.66, "lengths_Å": {"W112–C120": 2.6, "B118–F116": 1.57, "C120–B118": 1.77, "W112–F116": 2.01}, "angles_deg": {"B118–C120–W112": 79, "F116–W112–C120": 70, "C120–B118–F116": 106, "W112–F116–B118": 105}, "imaginary_wavenumber_per_cm": 34, "stiff_vibrations_per_cm": [1432, 2942, 3074], "bonded_neighbours_Å": {"W112": "O105 1.84, F113 1.85, F117 1.86, F114 1.87, F115 1.89, F116 2.01, C120 2.60", "F116": "B118 1.57, W112 2.01", "B118": "F116 1.57, C127 1.59, C134 1.59, C120 1.77", "C120": "H124 1.09, H125 1.10, C119 1.53, B118 1.77, W112 2.60"}, "bader_charges_e": {"W112": 3.31, "F116": -0.75, "B118": 2.04, "C120": -0.62}, "gap_eV": {"r²SCAN+rVV10": 2.26, "HSE06-D3(BJ)": 3.23}, "dipole_e_Å": -0.04}, {"state": "the path's end", "is": "a minimum", "energy_eV": -0.35, "lengths_Å": {"W112–C120": 2.14, "B118–F116": 1.35, "C120–B118": 3.59, "W112–F116": 3.43}, "stiff_vibrations_per_cm": [1407, 2988, 3093], "bonded_neighbours_Å": {"W112": "F117 1.85, F113 1.87, F115 1.88, F114 1.91, O105 1.85, C120 2.14", "F116": "B118 1.35", "B118": "F116 1.35, C134 1.56, C127 1.56", "C120": "H125 1.09, H124 1.10, C119 1.51, W112 2.14"}, "bader_charges_e": {"W112": 3.12, "F116": -0.85, "B118": 2.19, "C120": -0.28}, "gap_eV": {"r²SCAN+rVV10": 2.7, "HSE06-D3(BJ)": 3.79}, "dipole_e_Å": 0.0}, {"state": "the surface after the step", "is": "a minimum", "lengths_Å": {"W112–C120": 2.13}, "stiff_vibrations_per_cm": [1412, 2998, 3076], "bonded_neighbours_Å": {"W112": "F117 1.85, F113 1.87, F115 1.88, F114 1.91, O105 1.85, C120 2.13", "C120": "H125 1.09, H124 1.10, C119 1.51, W112 2.13"}, "bader_charges_e": {"W112": 3.12, "C120": -0.28}, "gap_eV": {"r²SCAN+rVV10": 3.33, "HSE06-D3(BJ)": 4.38}, "band_edges_from_the_vacuum_eV": {"r²SCAN+rVV10": {"highest_filled": -7.72, "lowest_empty": -4.39}, "HSE06-D3(BJ)": {"highest_filled": -8.43, "lowest_empty": -4.05}}, "dipole_e_Å": -0.08}, {"state": "the leaving gas", "is": "a molecule of BC₄H₁₀F", "lengths_Å": {"B118–F116": 1.34}, "stiff_vibrations_per_cm": [1305], "bonded_neighbours_Å": {"F116": "B118 1.34", "B118": "F116 1.34, C134 1.57, C127 1.57"}, "bader_charges_e": {"F116": -0.84, "B118": 2.19}, "homo_lumo_gap_eV": {"r²SCAN+rVV10": 6.47, "HSE06-D3(BJ)": 7.25}}]}, "structures": {"about": "Positions in Å of the reacting groups and the atoms that hold them, with the vacuum along +z. The slab is periodic in its plane, so two bonded atoms may be printed a cell apart. The minima and saddles are r²SCAN+rVV10's.", "the path's start": "O105 4.88 11.66 14.21; W112 4.41 11.52 15.97; F113 3.93 11.51 17.76; F114 3.08 12.81 15.72; F115 3.12 10.22 15.66; F116 5.62 12.85 16.41; F117 5.65 10.20 16.29; B118 8.29 12.59 17.08; C119 8.39 10.20 18.31; C120 7.99 11.68 18.33; H121 8.00 9.66 19.17; H122 8.02 9.70 17.41; H123 9.48 10.09 18.32; H124 6.90 11.76 18.46; H125 8.37 12.16 19.24; C126 10.33 11.90 15.86; C127 8.79 11.97 15.72; H128 10.79 11.51 14.95; H129 10.62 11.24 16.68; H130 10.75 12.88 16.05; H131 8.41 10.96 15.54; H132 8.53 12.58 14.85; C133 8.04 15.04 16.06; C134 8.23 14.15 17.29; H135 7.08 14.84 15.57; H136 8.04 16.10 16.33; H137 8.82 14.88 15.32; H138 7.49 14.39 18.06; H139 9.19 14.40 17.77", "the saddle": "O105 4.83 11.90 14.34; W112 4.42 12.76 15.91; F113 4.49 13.60 17.56; F114 4.16 14.37 14.99; F115 2.55 12.96 15.81; F116 6.22 13.65 15.70; F117 3.74 11.18 16.62; B118 7.22 12.72 16.47; C119 6.25 9.98 16.26; C120 6.29 11.31 17.01; H121 6.48 9.16 16.94; H122 5.28 9.77 15.82; H123 7.00 9.97 15.46; H124 5.58 11.35 17.84; H125 7.23 11.30 17.59; C126 9.47 11.49 15.99; C127 8.30 12.27 15.39; H128 10.21 11.22 15.22; H129 9.15 10.55 16.45; H130 9.99 12.08 16.75; H131 7.85 11.70 14.57; H132 8.68 13.19 14.93; C133 8.35 14.92 17.29; C134 7.69 13.60 17.71; H135 7.65 15.54 16.72; H136 8.67 15.51 18.16; H137 9.22 14.74 16.66; H138 6.85 13.80 18.39; H139 8.41 13.01 18.31", "the path's end": "O105 4.80 11.76 14.30; W112 3.70 11.72 15.79; F113 3.90 12.85 17.26; F114 3.11 13.39 15.09; F115 1.97 11.51 16.48; F116 6.22 14.03 15.75; F117 3.41 9.92 15.44; B118 7.45 13.74 16.22; C119 6.10 9.74 16.34; C120 5.34 10.92 16.91; H121 6.96 9.51 16.98; H122 5.47 8.86 16.28; H123 6.49 9.96 15.35; H124 4.82 10.66 17.84; H125 5.99 11.77 17.15; C126 9.34 11.90 16.29; C127 8.22 12.57 15.51; H128 9.81 11.10 15.70; H129 8.98 11.44 17.21; H130 10.12 12.61 16.56; H131 7.51 11.84 15.11; H132 8.64 13.04 14.61; C133 8.73 15.86 16.59; C134 8.03 14.68 17.32; H135 8.00 16.43 16.01; H136 9.20 16.54 17.30; H137 9.49 15.49 15.91; H138 7.24 15.08 17.96; H139 8.76 14.18 17.96"}, "run_times": ["search for the lowest product with the learned potential PET-MAD and D3(BJ), 2 runs (119 to 139 atoms): 381 to 516 s each on 16 vCPUs (Intel Xeon).", "first guesses at the step's saddles with the learned potential PET-MAD and D3(BJ), 2 runs (119 to 139 atoms): 265 to 567 s each on 16 vCPUs (AMD EPYC, Intel Xeon).", "relaxations with a learned potential, and not DFT, 3 runs (117 to 139 atoms): 25 to 53 s each on one shared H100.", "checks of the proposed structures with the learned potential PET-MAD and D3(BJ), 3 runs (119 to 139 atoms): 38 to 364 s each on 8 vCPUs (AMD EPYC).", "r²SCAN+rVV10 relaxation in our DFT code, with the learned potential PET-MAD choosing the steps, 15 runs (112 to 139 atoms): 35 to 468 s each on 16 vCPUs (AMD EPYC, Intel Xeon).", "r²SCAN+rVV10 single point in our DFT code, with a search for lower electronic states, 18 runs (112 to 139 atoms): 46 to 326 s each on 16 vCPUs (AMD EPYC, AMD EPYC 9755, Intel Xeon).", "r²SCAN+rVV10 relaxation of a molecule in our DFT code, with the learned potential PET-MAD choosing the steps, 3 runs (7 to 22 atoms): 19 to 130 s each on 8 vCPUs (AMD EPYC, Intel Xeon).", "r²SCAN+rVV10 single point of a molecule in our DFT code, with a search for lower electronic states, 3 runs (7 to 22 atoms): 31 to 69 s each on 8 vCPUs (AMD EPYC, Intel Xeon).", "search for the step's paths with the learned potential PET-MAD and D3(BJ) (139 atoms): 7,240 s on 16 vCPUs (AMD EPYC).", "searches for saddles and their ends with a learned potential, and not DFT, 3 runs (139 atoms): 23 to 233 s each on one shared H100.", "turning groups about their bonds, with no energies: 3 s on 4 vCPUs (AMD EPYC).", "r²SCAN+rVV10 search for saddles and their ends in our DFT code, with the learned potential PET-MAD choosing the steps (139 atoms): 1,898 s on 16 vCPUs (Intel Xeon).", "rev-vdW-DF2 single point in our DFT code, with a search for lower electronic states, 2 runs (117 to 123 atoms): 36 to 99 s each on 16 vCPUs (AMD EPYC, Intel Xeon).", "RPBE single point in our DFT code, with a search for lower electronic states, 2 runs (117 to 123 atoms): 59 to 98 s each on 16 vCPUs (AMD EPYC, Intel Xeon).", "HSE06-D3(BJ) single point in our DFT code, with a search for lower electronic states, 2 runs (117 to 123 atoms): 16 to 23 s each on one H100.", "ωB97M-V single point in our DFT code, with a search for lower electronic states, 2 runs (117 to 123 atoms): 27 to 44 s each on one H100.", "rev-vdW-DF2 single point of a molecule in our DFT code, with a search for lower electronic states, 2 runs (16 to 22 atoms): 49 to 95 s each on 8 vCPUs (AMD EPYC, Intel Xeon).", "RPBE single point of a molecule in our DFT code, with a search for lower electronic states, 2 runs (16 to 22 atoms): 20 to 39 s each on 8 vCPUs (AMD EPYC, Intel Xeon).", "HSE06-D3(BJ) single point of a molecule in our DFT code, with a search for lower electronic states (22 atoms): 16 s on one H200.", "ωB97M-V single point of a molecule in our DFT code, with a search for lower electronic states (22 atoms): 17 s on one H100.", "HSE06-D3(BJ) single point of a molecule in our DFT code, with a search for lower electronic states (16 atoms): 101 s on 8 vCPUs (Intel Xeon).", "ωB97M-V single point of a molecule in our DFT code, with a search for lower electronic states (16 atoms): 325 s on 8 vCPUs (Intel Xeon).", "rev-vdW-DF2 single points on 4 structures in our DFT code, with a search for lower electronic states (139 atoms): 191 s on 16 vCPUs (AMD EPYC).", "RPBE single points on 4 structures in our DFT code, with a search for lower electronic states (139 atoms): 125 s on 16 vCPUs (AMD EPYC).", "HSE06-D3(BJ) single points on 4 structures in our DFT code, with a search for lower electronic states (139 atoms): 65 s on one H100.", "ωB97M-V single points on 4 structures in our DFT code, with a search for lower electronic states (139 atoms): 189 s on one H100.", "r²SCAN+rVV10 force constants by finite differences in our DFT code, 5 runs (117 to 139 atoms): 464 to 3,231 s each on 16 vCPUs (AMD EPYC, Intel Xeon).", "r²SCAN+rVV10 force constants by finite differences in our DFT code, 2 runs (16 to 22 atoms): 396 to 537 s each on 8 vCPUs (AMD EPYC, Intel Xeon)."]}